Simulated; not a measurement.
{"formula": "ScFeB4", "space_group": "Pbam", "property": "surface energy and work function", "of": {"face": "(2 1 1)", "termination": "ScFeB4, with ScFeB4 at 0.74 Å beneath it as cut"}, "method": {"name": "r²SCAN on a slab", "program": "dft", "known_error": "In our r²SCAN tests, work functions were 0.2 eV too low on average and up to 0.7 (37 faces of 16 crystals), and five elements' mean surface energies within 21% of measurement; compounds' are untested."}, "notes": ["The slab has no spin, so any moment that Fe would take up at the face is left out.", "The surface stress is rough: in our test on one face of a metal, it went from 0.8 to 1.9 N/m with the mesh and the thickness.", "The cut breaks 28.7 Sc–B (2.46 to 2.62 Å), 20.5 Fe–B (2.12 to 2.22 Å), 10.2 Sc–Fe (2.92 to 2.99 Å), 9.2 Sc–Sc (3.22 to 3.64 Å), 8.2 B–B (1.68 to 1.79 Å) and 1.0 Fe–Fe (2.51 Å) bonds per nm², for the two new faces together.", "The slab is bare and stoichiometric. A learned potential (PET-OMat) chose its cut and starting positions, from which r²SCAN relaxed it. A reconstruction may have been missed, and no other thickness was tried."], "structure": {"cell": {"a": 5.748, "b": 11.096, "c": 3.22}, "sites": [["Sc", "4g", 0.1286, 0.1499, 0], ["Fe", "4g", 0.1345, 0.4108, 0], ["B", "4h", 0.0226, 0.6932, 0.5], ["B", "4h", 0.1136, 0.5477, 0.5], ["B", "4h", 0.1356, 0.969, 0.5], ["B", "4h", 0.2118, 0.8148, 0.5]], "relaxed_in": "r²SCAN", "starting_structure": "a calculated one from the Materials Project", "slab": {"atoms": 120, "thickness_A": 10.5, "surface_cell": {"a": 8.63, "b": 11.55, "gamma": 78.0}}}, "values": {"surface_energy_J_per_m2": 2.57, "work_function_eV": 4.53, "tensile_surface_stress_averaged_over_directions_N_per_m": 2.4, "outer_atoms_move_out_from_slab_middle_A": {"Sc": -0.05, "B": {"least": -0.18, "greatest": -0.02}, "Fe": -0.18}}, "ground_state": {"method": "r²SCAN", "program": "dft", "energy_above_hull_meV_per_atom": 0, "magnetic_order": "none"}, "run_times": {"this_property": ["The learned potential PET-OMat, first guess at the structure, which DFT may not use (24 atoms): 11 s on 4 vCPUs (AMD EPYC).", "The learned potential PET-OMat, screening and relaxations of candidate slabs, 4 runs: from 51 s (at most 112 atoms, 1 face) to 3.4 min (at most 112 atoms, 11 faces) on 16 vCPUs, summing to 7.9 min.", "r²SCAN relaxation in a fixed cell, 3 runs (cell with vacuum): from 24 s (24 atoms, 84 k-points, 5 steps) to 1.9 min (120 atoms, 20 k-points, 5 steps) on 16 vCPUs (AMD EPYC), summing to 3.2 min.", "r²SCAN single point, 6 runs: from 19 s (24 atoms, 1,020 k-points) to 2.2 min (120 atoms, 35 k-points, cell with vacuum) on 16 vCPUs (AMD EPYC), summing to 4.8 min.", "Together these used 4.3 vCPU-hours.", "These runs were for 3 cuts of its faces together."]}}